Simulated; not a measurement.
{"film": "amorphous Si₃N₄", "guest": "Ru", "charge": "0", "method": "Plane-wave PAW DFT in our DFT code, at Γ, in fixed periodic cells with one added atom of the guest. Many starts were proposed by a learned potential, and r²SCAN found every structure here, with a cutoff of 330 eV, coarse grids and a held total spin. Energies are single points at those structures, with a free spin and the program's search for lower electronic states, in r²SCAN, r²SCAN+rVV10 and PBEsol at 570 eV, and in HSE06 and DD-PBE0 at 510 eV. (The cutoffs are smooth, and the program's warnings quote their upper ends, 10% higher.) Another method may prefer another site, spin or path than r²SCAN's. DD-PBE0 is PBE0 with 1/ε∞ of exact exchange, here 0.24. A full shell with a wide gap was tested for a magnetic state only in r²SCAN. There is no spin–orbit coupling, and no thermal or zero-point term. A cell's highest filled and lowest empty Kohn–Sham levels are given where they lie at the guest, shifted for its images, which can put them outside the gap.", "cells": "The film is modelled by 6 periodic cells, with no surface, which were chosen from 32 for a low energy, a wide gap and few dangling bonds. First learned NEP potentials quenched them from the melt at a median rate of about 20 K/ps and a chosen density, with springs against gas molecules, and the learned PET-MAD-S 1.6 annealed those. r²SCAN, in an earlier build of our DFT code, then aged each by keeping whichever of over 100 local disturbances lowered it, and r²SCAN+rVV10 relaxed it to zero stress. This record uses 4 of them.", "check_against_measurements": "This film and charge haven't been checked. In the method's main check, which it missed, singly charged ions' barriers in SiO₂ and As₂Se₃ were about a quarter too low. Six looser comparisons were from 56% too low to 31% too high, and four disputed or doubtful measurements were missed by factors of 2 to 9.", "known_errors": "Cells' barriers scatter by a median 21% of their mean. A missed chain leaves a barrier too high, and a missed site too low. Searched twice as hard from another seed, 11 barriers under 2.8 eV moved by a mean of 7% (37% at worst). Higher ones are usually too high: 11 moved by a mean of 12% (39% at worst), mostly downwards. The RPA, at r²SCAN's structures, differed from 113 full shells' barriers by a mean of 4%, and VASP's r²SCAN from 14 barriers by 1%. In cells four times as large, 9 barriers at charge +1 moved by a mean of 1.4%, and 3 other saddles weren't found again. Real films have rarer and deeper traps, and other defects, than a few small cells do.", "film_alone": {"atoms_in_a_cell": {"N": 64, "Si": 48}, "density_g_per_cm3": 3.08, "r²SCAN_permittivity_at_Γ_as_a_median_of_three_cells": {"static": 8.44, "optical": 4.11}, "gap_at_Γ_eV": {"r²SCAN": 3.44, "r²SCAN+rVV10": 3.4, "PBEsol": 2.91, "HSE06": 4.31, "DD-PBE0": 4.98}, "flaws_summed_over_these_cells": {"N with 4 bonds": 14, "N with 2 bonds": 8, "Si with 5 bonds": 6}}, "definitions": "A cell's barrier is the highest top on the lowest chain of hops found that takes the guest from its lowest site to a site at least 10 Å away, and counts from the lowest site. The search, in r²SCAN, pulled the guest from the low sites in many directions, ran elastic bands between some of them, converged the saddles that mattered, and relaxed to both sides of each. The other methods were run only at the first site and r²SCAN's one or two highest tops, so they can miss their own highest. It's that atom's own barrier, with no field and no other defect. The charge is the whole cell's, and the barrier has no correction for its images. The film's strain energy is that of its atoms as they stand, with the guest taken away, over the untouched film. Its lasting change compares the last site with the first, each emptied and relaxed. Two of the film's atoms count as bonded up to 0.33 Å over their covalent radii's sum, unless both are Si, Ge, B or P and they share two or more N, O or C neighbours. A bond is listed as broken or made only if their distance also changes by over 0.5 Å, and a metal's contacts with metals, Si or Ge aren't listed.", "this_charge's_mean_energy_over_the_stablest_at_mid-gap_eV": {"r²SCAN": 0.0, "HSE06": 0.0}, "mean_barrier_eV": {"r²SCAN": 3.89, "r²SCAN+rVV10": 3.92, "PBEsol": 3.65, "HSE06": 3.87, "DD-PBE0": 3.88}, "methods_spread_percent_of_r²SCAN's": 7, "methods_agree_on_the_cells'_order": true, "rates": {"about": "log₁₀ of the rate a second of such a move, from each method's mean barrier, with an assumed prefactor of 10¹³ a second, no field, and the film and the charge unchanged. An error of 0.2 eV is 1.5 powers of ten at 400 °C.", "100 °C": {"r²SCAN": -39.5, "r²SCAN+rVV10": -39.9, "PBEsol": -36.3, "HSE06": -39.3, "DD-PBE0": -39.4, "r²SCAN's_slowest_and_fastest_cells": [-53.7, -30.5]}, "400 °C": {"r²SCAN": -16.1, "r²SCAN+rVV10": -16.3, "PBEsol": -14.3, "HSE06": -16.0, "DD-PBE0": -16.0, "r²SCAN's_slowest_and_fastest_cells": [-24.0, -11.1]}}, "by_cell": {"cell 1": {"search": "16 paths that a learned potential proposed, 638 pulls (112 of them drawing together atoms of the film that had lost a bond) and 17 bands met 185 sites and 63 converged saddles, in 19,839 force calls, of which the last 7,203 gained little or nothing.", "barrier_eV": {"r²SCAN": 3.22, "r²SCAN+rVV10": 3.23, "PBEsol": 3.11, "HSE06": 3.13, "DD-PBE0": 3.13}, "r²SCAN": {"lowest_site": {"film's_bonds_changed": {"broken": {"Si–N": 4}, "made": {"Si–N": 2}}, "neighbours_Å": "N 2.17, N 2.20, N 2.26, Si 2.29, Si 2.40, N 2.46, N 2.47", "guest's_Bader_charge_e": 0.11, "cell's_moment_μB": 0, "highest_filled_level": {"over_the_film's_valence_edge_eV": 0.37, "share_on_the_guest": 0.53}, "lowest_empty_level": {"over_the_film's_valence_edge_eV": 2.28, "share_on_the_guest": 0.56}, "film's_strain_energy_eV": 5.59, "atoms_within_3.6_Å_of_the_guest_xyz": "N -0.84 0.08 2.00; N 0.89 -1.92 0.59; N -1.56 -1.63 -0.17; Si 2.16 0.30 0.69; Si 0.28 2.31 0.58; N -1.37 2.04 0.06; N 1.05 -0.13 -2.23; Si -2.05 1.21 1.51; Si -0.59 -2.68 0.75; Si 0.52 0.66 2.89; N 2.05 0.01 2.39; Si -3.17 -0.80 -0.24; N -2.63 -0.62 -1.93; Si -1.83 -2.11 -1.85; Si 2.64 -0.97 -1.84; N 0.29 2.36 2.38; N 3.28 -0.73 -0.24; N 2.85 1.84 0.44; Si 1.08 1.45 -3.01"}, "highest_top": {"distance_from_the_lowest_site_Å": 2.8, "film's_bonds_changed_since_then": {"broken": {"Si–N": 2}, "made": {"Si–N": 4}}, "neighbours_Å": "N 2.09, N 2.16, N 2.17, Si 2.19, N 2.21, Si 2.27, N 2.69", "guest's_Bader_charge_e": -0.18, "cell's_moment_μB": 0, "highest_filled_level": {"over_the_film's_valence_edge_eV": 1.19, "share_on_the_guest": 0.55}, "lowest_empty_level": {"over_the_film's_valence_edge_eV": 2.7, "share_on_the_guest": 0.51}, "film's_strain_energy_eV": 3.36, "atoms_within_3.6_Å_of_the_guest_xyz": "N -0.68 0.90 1.76; N -0.75 1.76 -1.01; N -1.35 -0.97 -1.39; Si 0.40 -1.96 -0.90; N 0.92 -1.80 0.88; Si -0.56 -1.28 1.78; Si -1.36 0.59 -2.08; N 2.06 1.35 -1.10; Si 0.78 2.49 -0.87; Si 2.03 -0.06 -2.18; Si -0.01 2.42 1.93; N 1.33 -1.72 -2.30; N 1.10 2.90 0.80; Si -2.24 1.59 1.86; N -0.26 0.53 -3.43; N -0.52 -3.36 -1.18"}, "hops": [{"top_eV": 1.21, "neighbours_at_the_top_Å": "N 2.17, N 2.21, N 2.28, Si 2.40, Si 2.42, N 2.70, N 2.71", "next_site_eV": 0.5, "neighbours_there_Å": "N 2.10, N 2.21, Si 2.26, N 2.30, Si 2.47, N 2.64", "guest_moves_Å": 1.2, "film's_largest_move_Å": 1.2, "lesser_sites_passed": 1}, {"top_eV": 2.68, "neighbours_at_the_top_Å": "N 1.95, N 2.02, N 2.16, Si 2.26, Si 2.27, Si 2.50", "next_site_eV": 2.11, "neighbours_there_Å": "N 1.99, N 2.04, N 2.13, Si 2.22, Si 2.24, Si 2.26, N 2.30", "guest_moves_Å": 1.8, "film's_largest_move_Å": 0.8, "lesser_sites_passed": 1}, {"top_eV": 3.22, "neighbours_at_the_top_Å": "N 2.09, N 2.16, N 2.17, Si 2.19, N 2.21, Si 2.27, N 2.69", "next_site_eV": 0.74, "neighbours_there_Å": "N 2.08, N 2.27, N 2.31, Si 2.33, N 2.51", "guest_moves_Å": 4.2, "film's_largest_move_Å": 1.0, "lesser_sites_passed": 4}, {"top_eV": 2.51, "neighbours_at_the_top_Å": "N 2.06, N 2.11, Si 2.25, N 2.34, N 2.37, Si 2.37, Si 2.53", "next_site_eV": 0.59, "neighbours_there_Å": "N 1.98, N 2.07, N 2.12, Si 2.19", "guest_moves_Å": 4.3, "film's_largest_move_Å": 1.0, "lesser_sites_passed": 4}, {"top_eV": 2.92, "neighbours_at_the_top_Å": "N 2.11, N 2.22, Si 2.23, N 2.23, Si 2.32", "next_site_eV": 1.51, "neighbours_there_Å": "N 2.03, N 2.13, Si 2.27, N 2.39", "guest_moves_Å": 2.2, "film's_largest_move_Å": 1.5, "lesser_sites_passed": 3}, {"top_eV": 3.16, "neighbours_at_the_top_Å": "N 2.14, N 2.18, Si 2.45, N 2.60, Si 2.69, Si 3.04", "next_site_eV": 1.8, "neighbours_there_Å": "N 2.11, N 2.12, N 2.24, N 2.25, Si 2.33, Si 2.40, Si 2.41, Si 2.46", "guest_moves_Å": 5.6, "film's_largest_move_Å": 1.0, "lesser_sites_passed": 6}], "film's_bonds_changed_at_the_end": {"broken": {"Si–N": 2}, "made": {"Si–N": 4}}, "lasting_change_in_the_film_eV": -0.78}}, "cell 2": {"search": "8 paths that a learned potential proposed, 649 pulls (58 of them drawing together atoms of the film that had lost a bond) and 31 bands met 112 sites and 33 converged saddles, in 18,107 force calls, of which the last 7,408 gained little or nothing.", "barrier_eV": {"r²SCAN": 3.4, "r²SCAN+rVV10": 3.43, "PBEsol": 3.37, "HSE06": 3.37, "DD-PBE0": 3.38}, "r²SCAN": {"lowest_site": {"film's_bonds_changed": {"broken": {"Si–N": 2}}, "neighbours_Å": "N 1.97, N 2.15, N 2.28, Si 2.29, Si 2.38, N 2.48", "guest's_Bader_charge_e": -0.08, "cell's_moment_μB": 2.0, "guest's_Hirshfeld_moment_μB": 1.33, "highest_filled_level": {"over_the_film's_valence_edge_eV": 0.22, "share_on_the_guest": 0.4}, "lowest_empty_level": {"over_the_film's_valence_edge_eV": 1.61, "share_on_the_guest": 0.58}, "film's_strain_energy_eV": 4.38, "atoms_within_3.6_Å_of_the_guest_xyz": "N -1.43 1.33 0.30; N 1.58 1.22 -0.81; N 0.26 -2.16 -0.68; Si -1.46 -1.67 -0.55; Si -0.97 0.11 -2.17; N 1.36 0.71 1.94; Si 1.27 -1.51 -2.06; Si -2.43 0.88 1.57; Si -1.52 2.57 -0.87; Si 1.39 2.81 -0.30; Si 1.01 -2.89 0.78; Si 2.70 -0.37 1.67; N 0.34 -0.53 -3.13; N -0.01 -2.42 2.09; N -2.15 -1.19 -2.07; N 2.43 -1.93 0.93; Si 0.15 0.65 3.20; Si 3.08 0.49 -1.01; N -1.39 1.76 -2.39; N -1.54 0.54 2.98; N -2.42 -2.51 0.63; N 2.93 -1.06 -1.78; N -0.17 3.56 -0.51"}, "highest_top": {"distance_from_the_lowest_site_Å": 6.7, "film's_bonds_changed_since_then": {"broken": {"Si–N": 1}, "made": {"Si–N": 2}}, "neighbours_Å": "N 1.94, Si 2.10, Si 2.21, N 2.31, N 2.58", "guest's_Bader_charge_e": -0.32, "cell's_moment_μB": 2.0, "guest's_Hirshfeld_moment_μB": 1.48, "highest_filled_level": {"over_the_film's_valence_edge_eV": 1.51, "share_on_the_guest": 0.52}, "lowest_empty_level": {"over_the_film's_valence_edge_eV": 2.58, "share_on_the_guest": 0.66}, "film's_strain_energy_eV": 3.36, "atoms_within_3.6_Å_of_the_guest_xyz": "N -1.91 0.17 -0.30; Si 0.52 -2.03 0.24; Si 1.43 1.68 0.08; N 1.56 0.77 -1.53; N 1.83 -1.29 1.06; Si -1.75 1.86 -0.02; N -0.12 2.57 0.18; N 1.42 1.22 1.85; Si 1.66 -0.33 2.46; Si -2.50 -1.12 -1.28; N 0.41 -2.65 -1.41; N -0.50 -3.18 0.81; N -1.60 -1.14 -2.74; Si 0.91 1.62 -2.94"}, "hops": [{"top_eV": 1.49, "neighbours_at_the_top_Å": "N 1.98, N 2.08, N 2.32, N 2.42, Si 2.42, Si 2.43, Si 2.58", "next_site_eV": 0.6, "neighbours_there_Å": "N 1.89, N 2.00, Si 2.38, Si 2.39, N 2.49", "guest_moves_Å": 0.8, "film's_largest_move_Å": 1.5}, {"top_eV": 2.49, "neighbours_at_the_top_Å": "Si 2.18, N 2.27, N 2.28, Si 2.41, N 2.43, N 2.44, N 2.72, Si 2.80", "next_site_eV": 1.22, "neighbours_there_Å": "N 1.88, Si 2.25, N 2.29, Si 2.34, N 2.69", "guest_moves_Å": 5.1, "film's_largest_move_Å": 0.9, "lesser_sites_passed": 7}, {"top_eV": 3.4, "neighbours_at_the_top_Å": "N 1.94, Si 2.10, Si 2.21, N 2.31, N 2.58", "next_site_eV": 1.61, "neighbours_there_Å": "N 2.00, N 2.03, Si 2.21, Si 2.34, N 2.44, N 2.56, N 2.65", "guest_moves_Å": 2.8, "film's_largest_move_Å": 0.7, "lesser_sites_passed": 1}, {"top_eV": 2.22, "neighbours_at_the_top_Å": "N 2.11, Si 2.22, Si 2.28, N 2.31, N 2.33, N 2.52, Si 2.69, N 2.70", "next_site_eV": 1.21, "neighbours_there_Å": "N 2.01, N 2.05, Si 2.32, N 2.40, Si 2.73", "guest_moves_Å": 3.3, "film's_largest_move_Å": 0.6, "lesser_sites_passed": 2}, {"top_eV": 2.97, "top_is": "the highest point of a pull or a band, as no saddle converged", "neighbours_at_the_top_Å": "N 2.11, N 2.20, Si 2.23, N 2.23, Si 2.45", "next_site_eV": 1.0, "neighbours_there_Å": "N 1.93, N 2.13, Si 2.34, Si 2.35, N 2.41, N 2.73", "guest_moves_Å": 3.7, "film's_largest_move_Å": 1.0, "lesser_sites_passed": 3}, {"top_eV": 1.61, "neighbours_at_the_top_Å": "N 2.16, Si 2.20, N 2.26, Si 2.32, N 2.46, N 2.49", "next_site_eV": 0.97, "neighbours_there_Å": "N 2.07, N 2.21, Si 2.30, Si 2.38, N 2.39, N 2.56", "guest_moves_Å": 1.9, "film's_largest_move_Å": 0.7, "lesser_sites_passed": 1}], "film's_bonds_changed_at_the_end": {"broken": {"Si–N": 2}, "made": {"Si–N": 2}}, "lasting_change_in_the_film_eV": 0.0}}, "cell 3": {"search": "11 paths that a learned potential proposed, 296 pulls and 14 bands met 112 sites and 32 converged saddles, in 10,230 force calls, of which the last 5,010 gained little or nothing.", "barrier_eV": {"r²SCAN": 4.01, "r²SCAN+rVV10": 4.05, "PBEsol": 3.62, "HSE06": 3.84, "DD-PBE0": 3.85}, "r²SCAN": {"lowest_site": {"film's_bonds_changed": "none", "neighbours_Å": "N 2.15, N 2.18, Si 2.33, N 2.52, N 2.61", "guest's_Bader_charge_e": 0.14, "cell's_moment_μB": 2.0, "guest's_Hirshfeld_moment_μB": 1.68, "highest_filled_level": {"over_the_film's_valence_edge_eV": 1.31, "share_on_the_guest": 0.55}, "lowest_empty_level": {"over_the_film's_valence_edge_eV": 2.8, "share_on_the_guest": 0.72}, "film's_strain_energy_eV": 1.61, "atoms_within_3.6_Å_of_the_guest_xyz": "N -1.03 0.12 -1.89; N 1.20 -0.74 1.66; Si 0.33 1.36 -1.87; N -2.43 -0.60 0.30; N 1.21 -1.59 -1.68; Si -0.41 -1.46 -2.19; Si -0.10 -0.97 2.67; Si -1.90 -2.13 0.16; N -1.04 0.46 2.93; N -0.87 -2.49 1.76; N 1.75 2.21 -1.58; N -1.28 -2.65 -1.38; N 1.05 0.55 -3.30; Si -2.17 1.18 -2.50; Si 2.15 -0.60 -2.75; N 2.99 1.82 0.58"}, "highest_top": {"distance_from_the_lowest_site_Å": 10.2, "film's_bonds_changed_since_then": "none", "neighbours_Å": "N 2.10, N 2.15, Si 2.24, Si 2.33, N 2.39, N 2.47, N 2.58", "guest's_Bader_charge_e": -0.08, "cell's_moment_μB": 2.0, "guest's_Hirshfeld_moment_μB": 1.4, "highest_filled_level": {"over_the_film's_valence_edge_eV": 1.31, "share_on_the_guest": 0.73}, "lowest_empty_level": {"over_the_film's_valence_edge_eV": 2.55, "share_on_the_guest": 0.51}, "film's_strain_energy_eV": 1.34, "atoms_within_3.6_Å_of_the_guest_xyz": "N 1.47 -1.46 -0.33; N -0.27 2.00 0.72; Si 1.51 -0.83 1.42; Si -1.56 1.67 -0.46; N -1.18 -1.61 -1.32; N 0.01 -0.53 2.41; N -0.85 1.35 -2.03; Si -0.28 1.18 2.31; Si 0.18 -2.62 -0.69; N -2.74 0.37 -0.17; Si -1.12 -0.33 -2.60; Si -2.68 -1.34 -0.48; Si 2.68 -0.93 -1.50; N 2.81 0.28 1.64; N -0.27 -3.27 0.86; Si 0.55 3.52 0.01"}, "hops": [{"top_eV": 2.44, "neighbours_at_the_top_Å": "N 2.01, N 2.12, Si 2.27, N 2.52", "next_site_eV": 2.02, "neighbours_there_Å": "N 1.91, N 2.12, Si 2.25, Si 2.29, N 2.51", "guest_moves_Å": 2.1, "film's_largest_move_Å": 1.3, "lesser_sites_passed": 1}, {"top_eV": 2.87, "neighbours_at_the_top_Å": "N 1.98, N 2.08, Si 2.19, Si 2.24, N 2.30", "next_site_eV": 1.89, "neighbours_there_Å": "N 2.15, N 2.17, Si 2.19, N 2.27, N 2.28, Si 2.34, Si 2.37, N 2.48", "guest_moves_Å": 2.2, "film's_largest_move_Å": 1.0, "lesser_sites_passed": 3}, {"top_eV": 2.53, "neighbours_at_the_top_Å": "N 1.95, N 2.10, Si 2.23, N 2.34, Si 2.77", "next_site_eV": 2.41, "neighbours_there_Å": "N 1.89, N 2.06, Si 2.27, N 2.76, Si 2.96", "guest_moves_Å": 1.2, "film's_largest_move_Å": 0.5, "lesser_sites_passed": 1}, {"top_eV": 2.94, "neighbours_at_the_top_Å": "N 1.87, N 2.09, Si 2.41, N 2.51, N 2.60", "next_site_eV": 1.23, "neighbours_there_Å": "N 2.05, N 2.26, Si 2.31, N 2.32, N 2.51, Si 2.52, N 2.71", "guest_moves_Å": 1.1, "film's_largest_move_Å": 1.3}, {"top_eV": 2.18, "neighbours_at_the_top_Å": "Si 2.31, N 2.32, N 2.38, Si 2.59, N 2.60, N 2.77, Si 2.88", "next_site_eV": 1.87, "neighbours_there_Å": "N 2.17, Si 2.30, N 2.37, N 2.38, N 2.53, Si 2.62", "guest_moves_Å": 2.9, "film's_largest_move_Å": 0.3, "lesser_sites_passed": 2}, {"top_eV": 4.01, "neighbours_at_the_top_Å": "N 2.10, N 2.15, Si 2.24, Si 2.33, N 2.39, N 2.47, N 2.58", "next_site_eV": 3.58, "neighbours_there_Å": "N 2.10, Si 2.29, N 2.32, N 2.36, Si 2.40, N 2.44, Si 2.52, N 2.53, Si 2.58, N 2.71", "guest_moves_Å": 3.7, "film's_largest_move_Å": 0.3, "lesser_sites_passed": 2}], "film's_bonds_changed_at_the_end": "none", "lasting_change_in_the_film_eV": 0.0}}, "cell 4": {"search": "11 paths that a learned potential proposed, 510 pulls (115 of them drawing together atoms of the film that had lost a bond) and 16 bands met 208 sites and 47 converged saddles, in 18,604 force calls, of which the last 7,507 gained little or nothing.", "barrier_eV": {"r²SCAN": 4.94, "r²SCAN+rVV10": 4.97, "PBEsol": 4.5, "HSE06": 5.13, "DD-PBE0": 5.15}, "r²SCAN": {"lowest_site": {"film's_bonds_changed": {"broken": {"Si–N": 3}, "made": {"Si–N": 2}}, "neighbours_Å": "N 2.08, Si 2.26, N 2.26, N 2.30, N 2.52", "guest's_Bader_charge_e": 0.18, "cell's_moment_μB": 2.0, "guest's_Hirshfeld_moment_μB": 1.49, "highest_filled_level": {"over_the_film's_valence_edge_eV": 0.88, "share_on_the_guest": 0.47}, "lowest_empty_level": {"over_the_film's_valence_edge_eV": 2.36, "share_on_the_guest": 0.62}, "film's_strain_energy_eV": 2.25, "atoms_within_3.6_Å_of_the_guest_xyz": "N 0.09 -1.11 1.75; Si -1.99 1.05 0.14; N 0.21 1.23 -1.89; N 1.89 1.29 0.26; N 1.10 -2.21 -0.52; N -1.34 1.75 1.60; Si 1.08 2.39 -0.82; Si 0.41 -2.59 1.03; Si 1.22 0.05 -2.78; Si 0.95 -0.58 3.11; Si 0.36 -2.75 -1.98; Si 2.25 1.79 1.85; Si -1.29 1.96 -2.50; N -2.22 2.42 -1.01; N 2.83 0.04 -2.08; N 0.60 -1.55 -3.16; N 0.11 3.57 -0.05; Si 3.21 1.28 -0.96; Si -0.31 3.19 1.61; N -3.57 0.32 0.34"}, "highest_top": {"distance_from_the_lowest_site_Å": 8.9, "film's_bonds_changed_since_then": {"broken": {"Si–N": 6}, "made": {"Si–N": 5}}, "neighbours_Å": "N 1.87, N 1.98, Si 2.16, Si 2.22", "guest's_Bader_charge_e": -0.34, "cell's_moment_μB": 2.0, "guest's_Hirshfeld_moment_μB": 1.17, "lowest_empty_level": {"over_the_film's_valence_edge_eV": 0.82, "share_on_the_guest": 0.36}, "film's_strain_energy_eV": 6.05, "atoms_within_3.6_Å_of_the_guest_xyz": "N 1.60 -0.66 -0.71; N -1.84 0.71 -0.14; Si -0.23 0.61 2.06; Si -1.45 -0.03 -1.68; Si 2.07 0.92 -0.54; N -1.04 -1.85 -1.91; N 1.42 0.79 2.47; N -0.54 0.89 -2.86; N -0.39 -2.94 0.75; N -0.91 -0.82 2.85; Si -1.54 -2.13 1.81; Si -3.14 0.11 0.82; N -1.18 1.97 2.35; Si 2.29 -1.92 -1.51; N -2.88 -1.60 0.87; N 2.18 2.01 -1.82; N 1.66 -2.07 2.30; Si 0.69 2.13 -2.79"}, "hops": [{"top_eV": 2.96, "neighbours_at_the_top_Å": "N 2.06, N 2.14, N 2.15, N 2.48, Si 2.48, Si 2.73", "next_site_eV": 2.03, "neighbours_there_Å": "N 2.07, N 2.15, N 2.28, Si 2.34, N 2.65, Si 2.71", "guest_moves_Å": 1.4, "film's_largest_move_Å": 1.1, "lesser_sites_passed": 3}, {"top_eV": 3.57, "neighbours_at_the_top_Å": "N 2.23, N 2.28, Si 2.30, N 2.32, Si 2.53, N 2.73", "next_site_eV": 1.44, "neighbours_there_Å": "N 2.06, N 2.25, N 2.34, Si 2.37", "guest_moves_Å": 5.3, "film's_largest_move_Å": 1.3, "lesser_sites_passed": 4}, {"top_eV": 2.53, "neighbours_at_the_top_Å": "N 2.02, N 2.27, N 2.50, N 2.65", "next_site_eV": 0.78, "neighbours_there_Å": "N 2.03, N 2.07, Si 2.35, Si 2.40, N 2.57", "guest_moves_Å": 1.3, "film's_largest_move_Å": 1.3, "lesser_sites_passed": 1}, {"top_eV": 2.28, "neighbours_at_the_top_Å": "N 2.16, N 2.18, N 2.48, N 2.52, Si 2.52", "next_site_eV": 1.78, "neighbours_there_Å": "N 2.00, N 2.09, Si 2.41, N 2.50, N 2.51, Si 2.57", "guest_moves_Å": 1.6, "film's_largest_move_Å": 0.8}, {"top_eV": 4.94, "neighbours_at_the_top_Å": "N 1.87, N 1.98, Si 2.16, Si 2.22", "next_site_eV": 2.4, "neighbours_there_Å": "N 2.01, N 2.24, Si 2.31, N 2.39, N 2.50, Si 2.51, N 2.60", "guest_moves_Å": 2.8, "film's_largest_move_Å": 1.6, "lesser_sites_passed": 1}, {"top_eV": 3.24, "neighbours_at_the_top_Å": "N 2.06, N 2.16, N 2.24, N 2.29, Si 2.30, Si 2.34", "next_site_eV": 1.44, "neighbours_there_Å": "N 2.10, Si 2.15, N 2.19, N 2.23, N 2.40", "guest_moves_Å": 1.0, "film's_largest_move_Å": 1.2}], "film's_bonds_changed_at_the_end": {"broken": {"Si–N": 4}, "made": {"Si–N": 4}}, "lasting_change_in_the_film_eV": 0.21}}}, "doubts": ["Some of these results are doubtful; see the notes after them."], "notes_on_the_results": {"doubts": ["At the lowest site in cell 1, the guest binds to or undoes a flaw of the cell's own (N with 2 bonds, N with 4 bonds, Si with 5 bonds), which may hold some of the charge, and may be rarer in a real film.", "At the highest top in cell 2, the state in PBEsol has a moment of about 0 μB, but the structure was found with 2.", "At the lowest site in cell 2, the guest binds to or undoes a flaw of the cell's own (N with 2 bonds, N with 4 bonds), which may hold some of the charge, and may be rarer in a real film.", "At the lowest site in cell 3, the guest binds to or undoes a flaw of the cell's own (N with 2 bonds), which may hold some of the charge, and may be rarer in a real film.", "At the lowest site in cell 4, the guest binds to or undoes a flaw of the cell's own (N with 2 bonds, N with 4 bonds), which may hold some of the charge, and may be rarer in a real film."]}, "run_times": ["further relaxations at one charge, in r²SCAN at the searches' cutoff, in our DFT code, 4 runs (113 atoms): 67 to 121 s each on one H200.", "a stretch of the search for hops, in r²SCAN at the searches' cutoff, in our DFT code, 11 runs (113 atoms): 450 to 1,663 s each on one H200.", "searches for saddles and their ends with a learned potential, and not DFT, 8 runs (113 atoms): 174 to 546 s each on one shared H100.", "saddles from proposed paths, in r²SCAN at the searches' cutoff, in our DFT code, 4 runs (113 atoms): 343 to 459 s each on one H200.", "single points in r²SCAN, with the search for lower states, in our DFT code, 14 runs (112 to 113 atoms): 43 to 961 s each on 8 vCPUs (AMD EPYC).", "single points in r²SCAN, then r²SCAN+rVV10, then PBEsol, with the search for lower states, in our DFT code, 9 runs (113 atoms): 174 to 355 s each on 8 vCPUs (AMD EPYC, Intel Xeon).", "single points in HSE06, then DD-PBE0, with the search for lower states, in our DFT code, 9 runs (113 atoms): 24 to 45 s each on one H200.", "relaxations of the film with the guest taken out, in r²SCAN at the searches' cutoff, in our DFT code, 4 runs (112 atoms): 110 to 288 s each on 4 vCPUs (AMD EPYC).", "bands that could complete a lower chain, in r²SCAN at the searches' cutoff, in our DFT code, 3 runs (113 atoms): 82 to 108 s each on one H100."]}